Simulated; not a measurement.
{"formula": "Ba2MgWO6", "space_group": "Fm-3m", "property": "point defect", "of": {"defect": "Co on Mg's site"}, "method": {"name": "DD-RSH-CAM supercell at one k-point, with the atoms held where r²SCAN left them after a search in PBEsol, and corrected for its size", "program": "VASP 6.6.1, with our DFT code for the band gap and the permittivities, and pydefect 0.10.1 for the correction", "known_error": "Only four levels of V to Ni in semiconductors were checked, which were 0.5 eV from measured ones on average and up to 1.2."}, "notes": ["VASP then ran DD-RSH-CAM on five of the defect's structures and on the perfect cell, with the atoms held. Those are the states that were stable in r²SCAN or might become so, with any other spin that lay lowest in PBEsol but that neither of the two could hold, and the hybrid hasn't tested any other charge. The valence-band top is the perfect cell's highest level, moved by r²SCAN's step from its k-point to the true top, and the gap of 5.5 eV is DD-RSH-CAM's by our DFT code. These values leave out spin–orbit coupling, which narrows the ground state's gap by 0.03 eV. DD-RSH-CAM's share of exact exchange falls from 100% at short range to 24% at long range, which is the inverse of the crystal's electronic permittivity, and is half way between at 0.3 Å. Where a band edge is made of d levels whose shell isn't full, DD-RSH-CAM's gap can be far too wide: by 1 to 3 eV in the monoxides from MnO to NiO (Liu et al., 2020, J. Phys.: Condens. Matter 32, 015502). In our tests it is 0.7 eV too wide in TiO₂, whose shell is empty, and in LiCoO₂, whose cobalt has no moment, it is 6.5 eV where HSE06 gives 4.2.", "The remaining notes are on the crystal's structure and ground state.", "In a wide-gap oxide of Ti, V, Nb, Ta, Mo or W, the gap in r²SCAN is typically 0 to 15% below the measured edge of absorption, by our tests."], "caution": "Some of these results are doubtful; see the notes after them.", "structure": {"cell": {"a": 8.113}, "sites": [["Ba", "8c", 0.25, 0.25, 0.25], ["Mg", "4a", 0, 0, 0], ["W", "4b", 0.5, 0.5, 0.5], ["O", "24e", 0.262, 0, 0]], "relaxed_in": "r²SCAN", "starting_structure": "a measured one from the Crystallography Open Database"}, "values": {"stable_charges": null, "transition_levels": null}, "ground_state": {"method": "r²SCAN", "program": "our DFT code", "energy_above_hull_meV_per_atom": 0, "magnetic_order": "none"}, "notes_on_the_results": {"notes": ["Charges from +3 to −1 were calculated, in a supercell of 60 atoms whose images lie 9.9 Å apart. There, at one mean-value k-point, away from Γ, VASP relaxed 26 defect structures with PBEsol, and then, with r²SCAN, the best at each charge that the defect held. A relaxation stops, often at its first step in the second functional, once it is predicted to gain under 4 meV more in the first or 8 meV in the second, and that gain is counted. One that runs out of steps may have up to 50 meV left. The size correction (after Kumagai and Oba) uses a static permittivity of 21.", "Its levels in DD-RSH-CAM aren't settled, since at a charge of −1 a carrier has a wide orbital, which in so small a cell gains up to 0.5 eV too much by exchange with itself.", "Counting from the valence-band top, the study from r²SCAN's energies, in HSE06's gap of 4.3 eV, has (+3/+2) at 1.15 eV; (+2/+1) at 1.28 eV; (+1/0) at 1.82 eV; (0/−1) at 3.42 eV. That puts (+3/+2) 3.17 eV, (+2/+1) 3.04 eV, (+1/0) 2.50 eV and (0/−1) 0.90 eV below HSE06's conduction-band bottom.", "These further numbers aren't settled. By DD-RSH-CAM's own states, at +3, +2, +1, 0 and −1, (+3/+1) lies 0.76 eV above the valence-band top, (+1/0) lies 2.01 eV above the valence-band top and (0/−1) lies 0.46 eV below the conduction-band bottom. The energy of so spread an electron depends on the cell. At its one k-point, the perfect crystal's lowest empty level lies 0.06 eV above the conduction-band bottom, and the electron gains up to 0.45 eV by exchange with itself."]}, "run_times": {"this_property": ["Our DFT code, r²SCAN DFPT permittivity and Born charges with their ground state (10 atoms, 4×4×4 k-mesh, further k-points of its own for the field's response): 10 s on 4 vCPUs (AMD EPYC).", "Our DFT code, RPA@r²SCAN dielectric matrix at one q-point with its ground state (10 atoms, 4 k-points, 1,198 empty bands, 150 eV screening cutoff): 9 s on 16 vCPUs (AMD EPYC).", "Our DFT code, DD-RSH-CAM single point (10 atoms, 4×4×4 k-mesh): 16 s on 16 vCPUs (AMD EPYC).", "Our DFT code, HSE06 single point (10 atoms, 4×4×4 k-mesh): 11 s on 16 vCPUs (AMD EPYC).", "Our DFT code, r²SCAN single point with band energies (10 atoms, 5×5×5 k-mesh, bands at 4 k-points): 7 s on 4 vCPUs (Intel Xeon Platinum 8488C).", "Our DFT code, r²SCAN DFPT Γ-point phonons, permittivity and Born charges with their ground state (10 atoms, 4×4×4 k-mesh, further k-points of its own for the field's response): 27 s on 4 vCPUs (AMD EPYC).", "pydefect, finite-size charge corrections, 35 runs: 2 to 3 s each on 4 vCPUs (AMD EPYC), summing to 90 s.", "Its runs, timed or not, include those on the perfect crystal, and the semilocal search for the defect's structures."]}}